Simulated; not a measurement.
{"formula": "Na2Te2O5", "space_group": "C2/c", "property": "point defect", "of": {"defect": "N on O's site", "site": ["O", "8f", 0.1459, 0.4958, 0.248]}, "method": {"name": "HSE06 supercell at one k-point, with the atoms held where r²SCAN left them after a search in PBEsol, and corrected for its size", "program": "VASP 6.6.1, with our DFT code for the band gap and the permittivities, and pydefect 0.10.1 for the correction"}, "notes": ["The remaining notes are on the crystal's structure and ground state.", "The gap in r²SCAN is typically 20 to 30% too narrow, by our tests."], "caution": "Some of these results are doubtful; see the notes after them.", "values": {"host_band_gap_eV": 4.09, "stable_charges": [3, -1], "further_charges_may_be_stable": true, "transition_levels": [{"charges": "+3/-1", "above_valence_band_eV": 1.17, "below_conduction_band_eV": 2.92}]}, "structure": {"cell": {"a": 23.513, "b": 4.894, "c": 9.741, "beta": 102.63}, "sites": [["Na", "8f", 0.0511, 0.0174, 0.4111], ["Na", "8f", 0.1709, 0.0068, 0.706], ["Te", "8f", 0.06, 0.4954, 0.1779], ["Te", "8f", 0.1896, 0.4114, 0.4537], ["O", "8f", 0.046, 0.47, 0.861], ["O", "8f", 0.0523, 0.1194, 0.1549], ["O", "8f", 0.1459, 0.4958, 0.248], ["O", "8f", 0.1475, 0.0989, 0.4621], ["O", "8f", 0.2469, 0.252, 0.3654]], "relaxed_in": "r²SCAN", "starting_structure": "a measured one from the Crystallography Open Database"}, "ground_state": {"method": "r²SCAN", "program": "our DFT code", "energy_above_hull_meV_per_atom": 0, "magnetic_order": "none"}, "notes_on_the_results": {"notes": ["Charges from +3 to −1 were calculated, in a supercell of 72 atoms whose images lie 9.8 Å apart. There, at one mean-value k-point, away from Γ, VASP relaxed 19 defect structures with PBEsol, and then, with r²SCAN, the best at each charge that the defect held. A relaxation stops, often at its first step in the second functional, once it is predicted to gain under 4 meV more in the first or 8 meV in the second, and that gain is counted. One that runs out of steps may have up to 50 meV left. The size correction (after Kumagai and Oba) uses a static permittivity of 6 to 40 by axis. Of three sites it is on the one that is lowest at a charge of −1, by 0.18 and 0.24 eV in PBEsol. Its other charges were started only there, and on another site its levels may differ. Of the five sites that O has, only three were calculated.", "VASP then ran HSE06 on five of the defect's structures and on the perfect cell, with the atoms held. Those are the states that were stable in r²SCAN or might become so, and the hybrid hasn't tested any other charge. The valence-band top is the perfect cell's highest level, moved by r²SCAN's step from its k-point to the true top, and the gap of 4.1 eV is HSE06's by our DFT code. These values leave out spin–orbit coupling, which narrows the ground state's gap by 0.04 eV.", "As the Fermi level rises through the gap, the defect's charge goes from +3 to −1. (+3/−1) lies 1.17 eV above the valence-band top and 2.92 eV below the conduction-band bottom. It takes more than one electron at once (negative U), and there the charge +2 lies 0.37 eV higher, +1 lies 0.74 eV higher and 0 lies 0.21 eV higher.", "Counting from the valence-band top, the study from r²SCAN's energies, in the same gap, has (+3/−1) at 1.06 eV.", "At a charge of −1, it has 2 Te at 1.95 to 2.00 Å and 2 Na at 2.52 to 2.61 Å, where O had 2 Te at 1.99 to 2.08 Å and 2 Na at 2.57 Å. At a charge of +3, with two unpaired electrons and 89% of the atoms' spin on one N and one O, it has 1 O at 1.25 Å and 2 Na at 2.60 to 2.64 Å, where O had 2 Te at 1.99 to 2.08 Å and 2 Na at 2.57 Å (of which 2 Te are now 2.57 to 3.09 Å away), and lies 0.8 Å off the site, and one O atom has moved 1.1 Å towards the defect's site.", "At a charge of +3, HSE06 leaves a force of 0.7 eV/Å, net of any in the perfect cell, on an atom, so that state might gain up to some tenths of an eV by relaxing.", "No charge more positive than +3 was calculated, though it may reach one, so a level may be missing. Each charge's spin was chosen at a k-point that splits degenerate levels, and in PBEsol unless another came close there, so a higher one may be the true one. Only the nearest neighbours are listed, so longer bonds may be left out.", "HSE06 often makes so wide a gap too narrow, by a few tenths of an eV or, in the widest, by over 2 eV, so levels may lie further from one edge or both than is given, and one just inside the true gap may be missed."], "on_the_method": {"known_error": "Only two deep acceptors' levels were checked, which were 0.06 and 0.13 eV deeper than measured."}}, "run_times": {"this_property": ["Our DFT code, r²SCAN single point (36 atoms, 25 k-points): 34 s on 4 vCPUs (Intel Xeon Platinum 8259CL).", "Our DFT code, HSE06 single point with band energies (36 atoms, 10 k-points, bands at 4 k-points): 4.7 min on 16 vCPUs (Intel Xeon).", "Our DFT code, r²SCAN single point with band energies (36 atoms, 36 k-points, bands at 4 k-points): 36 s on 4 vCPUs (Intel Xeon 6975P-C).", "Our DFT code, r²SCAN DFPT Γ-point phonons, permittivity and Born charges with their ground state (36 atoms, 25 k-points, further k-points of its own for the field's response): 8 s on one H100 GPU.", "pydefect, finite-size charge corrections, 24 runs: 2 to 4 s each on 4 vCPUs, summing to 61 s.", "Its runs, timed or not, include those on the perfect crystal, and the semilocal search for the defect's structures."]}}